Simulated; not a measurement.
{"formula": "Li2Al2Si3O10·2H2O", "space_group": "Fdd2", "property": "effective masses", "method": {"name": "r²SCAN without spin–orbit coupling or phonons, as the bare bands' conductivity masses, averaged over each edge's carriers at 300 K", "program": "The DFT code and BoltzTraP2 26.3.1", "known_error": "We have no test on bands as narrow as its holes', whose masses depend strongly on the functional, and whose real carriers often hop as small polarons, while in our tests the electrons' masses of 12 semiconductors were 8% off HSE06's."}, "notes": ["A carrier's mass is the harmonic mean over directions.", "The distance to the next band is the least at one k-point, among the states within 0.1 eV of the edge.", "Values are capped at 50 mₑ. A heavier mass is only rough, and the interpolation's noise can make it far too light.", "The remaining notes are on the crystal's structure and ground state.", "The gap in r²SCAN is typically 20 to 30% too narrow, by our tests."], "structure": {"cell": {"a": 17.453, "b": 18.71, "c": 6.459}, "sites": [["Li", "16b", 0.0294, 0.2051, 0], ["Al", "16b", 0.0362, 0.4074, 0.266], ["H", "16b", 0.0311, 0.3473, 0.8466], ["H", "16b", 0.0908, 0.3043, 0.7181], ["Si", "8a", 0, 0, 0.3795], ["Si", "16b", 0.1035, 0.0334, 0.0099], ["O", "16b", 0.0083, 0.428, 0.0146], ["O", "16b", 0.0387, 0.3028, 0.7694], ["O", "16b", 0.0428, 0.0929, 0.9316], ["O", "16b", 0.0628, 0.3182, 0.2852], ["O", "16b", 0.0771, 0.0054, 0.2387], ["O", "16b", 0.1082, 0.4663, 0.3507]], "relaxed_in": "r²SCAN", "starting_structure": "a calculated one from the Open Quantum Materials Database"}, "values": {"electron_mass_mₑ": 0.54, "electron_masses_by_direction_mₑ": {"along c": 0.53, "along a": 0.55, "along b": 0.55}, "electron_density_of_states_mass_mₑ": 0.54, "effective_density_of_conduction_states_at_300_K_per_cm3": 9.9e+18, "conduction_bottom_at": "Γ", "distance_to_the_next_conduction_band_eV": 1.63, "hole_mass_mₑ": 5.3, "hole_masses_by_direction_mₑ": {"along c": 1.8, "along a": "over 50", "along b": "over 50"}, "hole_density_of_states_mass_mₑ": 11, "effective_density_of_valence_states_at_300_K_per_cm3": 9.4e+20, "valence_top_at": "Γ", "distance_to_the_next_valence_band_eV": 0.0}, "ground_state": {"method": "r²SCAN", "program": "dft", "energy_above_hull_meV_per_atom": 16, "magnetic_order": "none"}, "notes_on_the_results": {"notes": ["Holes, whose edge lies at Γ: 1.79 mₑ along c, 180 along a and 240 along b, with a harmonic mean of 5.27. Their density-of-states mass, with all bands and valleys, is 11.2 mₑ. At the edge's own wavevector, the next band lies 0.02 eV lower. Among the states within 0.1 eV of the edge, that vertical distance falls to zero."]}, "run_times": {"this_property": ["r²SCAN single point with band energies, 5 runs (46 atoms, 24 k-points): from 23 s (bands at 37 k-points) to 2.8 min (bands at 320 k-points) on 16 vCPUs (AMD EPYC), summing to 7.1 min.", "BoltzTraP2, band interpolation and Boltzmann transport (46 atoms, 9 bands, 300 irreducible k-points): 5 s on 4 vCPUs (AMD EPYC).", "Together these used 1.9 vCPU-hours."]}}